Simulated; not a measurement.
{"material": "amorphous SiO₂/largely crystalline HfO₂ with an oxide layer of Pm", "family": "dipole layers between amorphous silica and largely crystalline hafnia", "design": {"dopant": "Pm", "codopant": null, "share": 50}, "added_cations_1e14_per_cm2": {"Pm": 7.26}, "method": "Learned potentials made this structure. NEP89 quenched the two films, and PET-MAD relaxed them, and then, with every mass set to 25 u, melted the middle of the stack at 5000 K, held it at 3200 K for 4.5 ps, cooled it to 1400 K in 9 ps and then to 100 K, and relaxed it. r²SCAN in our DFT code at 500 eV (PAW, Γ point, dipole correction) then relaxed it for up to 12 steps, towards 0.12 eV/Å. Atoms tagged 0 stayed where the potentials put them, and those tagged 2 moved as one body. The undoped stacks' and crystalline oxides' values were calculated beforehand in our DFT code, with the same PAW files. A threshold shift is the vacuum step of a blank, which is the same stack with a layer of HfO₂, less this stack's. The learned potential is poor for open 4f shells, so it melted La in place of Pm, and only the DFT relaxation tells the two apart. There Pm is trivalent, with its 4f electrons held in the core, so their levels are left out of the gap.", "check_against_measurements": "This method missed its check: for six elements, differences between mean shifts were 0.32 V off, where 0.25 was allowed and predicting no change gives 0.44. That supports a large change's direction, and not its size. The other quantities are unchecked. No measured shift was compared for Pm.", "limits": "There is no silicon channel, gate metal or fixed charge, and the layer was put at the interface by hand. The potentials have no explicit long-range electrostatics. PET-MAD's energies favour large dipoles more than r²SCAN's do, so it probably exaggerates differences between layers. The slab's free faces can set its gap. The melt's height is fixed by an assumed volume for each oxide, which the added thickness mostly repeats.", "note": "This is one small glass. Its step scatters from glass to glass by 0.6 to 1.2 V, depending on the layer, so only the mean of many is a prediction. A state's shares are as our DFT code divides it among the atoms, and another division would give other shares.", "caution": "Some of these results are doubtful; see the notes after them.", "zero_of_the_shifts": "The blank only adds HfO₂ to HfO₂, which should shift nothing, yet its vacuum step lies 0.26 ± 0.05 V from that of the stack with no layer, for an unknown cause. So the zero of these shifts is unsure by about that much, and those from the blank were mostly more negative than the measured ones.", "threshold_shift_of_all_cells_V": {"mean": -0.532, "standard_error": 0.08, "cells": 127, "mean_from_the_stack_with_no_layer": -0.267}, "r2SCAN": {"vacuum_step_hafnia_less_silica_eV": -1.759, "slab_gap_eV": 4.236, "highest_filled_state_shares": {"Si": 0.03, "O": 0.95, "Hf": 0.01, "Pm": 0.01}, "lowest_empty_state_shares": {"Si": 0.0, "O": 0.41, "Hf": 0.53, "Pm": 0.06}, "threshold_shift_V": 0.065, "largest_force_left_eV_per_angstrom": 0.103, "dopants": {"Pm": {"effective_coordination_number": 5.35, "oxygen_bond_angstrom": 2.394, "share_of_its_oxygens_on_Si": 0.36, "share_of_its_oxygens_on_Hf": 0.67}}, "Si_O_Si_bridges": 42, "oxygens_on_one_Si": 12, "O_O_bonds": 0}, "structure_from_the_learned_potentials": {"cell_angstrom": [10.5, 10.5, 29.0], "elements": "Si O O O O O Si O O O O O Si Si O Si O O O Si O O O Si O Si Si Si O O Si Si O Si Si Si O O O Si Si O Si O O Si O O O O O Si O Si O O O O Si O Si O Si O O O O O O O O O O O O O O O Hf Hf O O O O O Hf Hf Hf Hf O O O O O O O Hf O Hf Hf O Hf O Hf Hf O O O O O Hf O O O O O O Hf O O O Hf O O Hf Hf O Hf O O Hf O Hf Hf O Hf O O O O O O Hf Hf Pm Pm O O Pm O O O O O Pm O Pm Pm O Pm O O Pm O", "tags": "11011111001111111000010010000111011000100000100000101010101000101110011111122212122121211121221121222221222111211212211212111112221221221112221111111111111111111111", "positions_angstrom": [[0.437, 0.831, 11.382], [7.463, 7.554, 13.438], [5.498, 1.942, 7.573], [7.568, 5.012, 11.291], [5.343, 0.463, 13.417], [1.374, 7.956, 12.068], [2.411, 6.757, 9.248], [3.791, 2.968, 12.241], [8.62, 5.064, 6.474], [3.021, 6.167, 7.78], [7.727, 1.362, 12.774], [3.148, 10.392, 14.669], [6.566, 8.186, 10.724], [6.446, 0.6, 12.209], [4.575, 3.276, 14.923], [5.955, 5.258, 11.434], [5.098, 8.593, 14.395], [2.45, 4.68, 5.571], [6.457, 4.384, 7.802], [3.416, 8.642, 6.035], [3.221, 0.674, 7.213], [8.408, 5.803, 8.918], [1.993, 8.897, 6.831], [6.089, 3.212, 6.751], [9.976, 5.878, 11.212], [8.752, 9.887, 7.096], [2.376, 6.126, 6.265], [6.188, 8.374, 7.586], [5.011, 3.895, 5.748], [3.776, 1.937, 9.712], [4.653, 2.683, 10.86], [4.246, 9.757, 13.662], [9.232, 0.253, 5.796], [8.592, 6.028, 10.477], [4.288, 3.95, 13.501], [0.744, 7.982, 7.357], [3.233, 3.182, 7.566], [9.786, 8.64, 7.268], [0.948, 7.431, 8.861], [7.53, 5.58, 7.59], [8.826, 3.444, 6.375], [0.48, 1.343, 7.414], [0.002, 1.269, 5.854], [3.533, 9.895, 5.004], [2.37, 5.526, 10.251], [3.462, 3.5, 5.967], [7.404, 2.807, 5.904], [4.726, 8.61, 6.968], [8.807, 0.345, 8.415], [3.287, 2.171, 5.06], [3.662, 9.297, 12.237], [3.953, 1.818, 8.115], [3.073, 8.094, 9.989], [2.821, 0.724, 5.607], [5.187, 4.187, 10.465], [9.991, 2.781, 5.447], [7.478, 8.9, 15.672], [9.069, 2.975, 7.917], [6.565, 7.912, 14.708], [6.768, 6.92, 7.168], [9.789, 1.638, 8.474], [0.836, 6.633, 6.427], [2.395, 8.908, 11.267], [7.237, 9.408, 6.922], [8.126, 7.61, 10.748], [10.312, 1.619, 10.028], [10.132, 10.282, 12.356], [3.229, 7.18, 5.354], [1.272, 0.677, 5.093], [0.707, 2.121, 12.405], [6.587, 9.586, 11.55], [6.161, 8.529, 9.197], [0.294, 7.25, 17.686], [9.865, 2.373, 17.957], [8.81, 1.699, 20.332], [10.146, 5.394, 23.946], [2.088, 5.4, 23.986], [7.657, 3.652, 22.178], [1.851, 8.558, 17.205], [0.94, 0.145, 23.566], [1.892, 1.789, 16.316], [10.183, 3.644, 21.989], [2.09, 8.894, 23.986], [1.371, 4.556, 16.593], [4.89, 5.406, 23.928], [9.981, 0.038, 19.657], [3.521, 8.899, 22.451], [9.258, 3.62, 19.616], [4.476, 7.26, 19.738], [3.191, 10.148, 17.778], [4.892, 1.906, 23.929], [1.141, 1.349, 19.433], [10.182, 7.146, 21.99], [4.931, 7.151, 21.969], [0.597, 4.314, 19.289], [8.902, 5.566, 20.343], [8.774, 5.402, 22.474], [3.436, 8.867, 20.407], [8.773, 1.902, 22.473], [0.941, 7.147, 23.568], [7.659, 7.154, 22.178], [6.182, 0.154, 23.561], [4.89, 8.903, 23.925], [7.33, 5.536, 16.75], [0.942, 3.646, 23.568], [2.402, 0.146, 22.168], [4.93, 3.649, 21.973], [3.9, 1.635, 20.211], [8.184, 4.162, 18.014], [3.456, 5.496, 20.302], [6.183, 3.653, 23.561], [8.854, 10.151, 18.088], [1.037, 9.238, 19.198], [7.33, 5.404, 23.99], [6.413, 2.847, 19.696], [2.405, 3.649, 22.171], [10.146, 8.902, 23.945], [0.435, 6.031, 15.73], [8.995, 6.581, 15.842], [2.092, 1.895, 23.986], [3.468, 3.328, 18.079], [6.183, 7.154, 23.558], [6.032, 5.868, 19.927], [7.933, 7.135, 18.015], [9.001, 8.532, 16.867], [8.208, 2.395, 16.774], [2.062, 7.215, 15.672], [3.522, 1.899, 22.454], [7.333, 1.905, 23.996], [7.655, 0.155, 22.179], [4.916, 4.027, 19.458], [7.33, 8.905, 23.992], [3.521, 5.401, 22.453], [2.71, 0.131, 19.642], [2.402, 7.149, 22.166], [8.773, 8.905, 22.472], [8.833, 8.862, 20.393], [5.528, 4.928, 17.64], [9.304, 1.924, 15.144], [4.93, 0.152, 21.972], [10.15, 1.896, 23.942], [10.181, 0.142, 21.987], [7.542, 7.21, 19.924], [1.44, 2.945, 17.876], [0.904, 6.532, 19.869], [8.537, 3.309, 13.453], [7.622, 3.92, 15.508], [0.057, 5.456, 13.871], [9.692, 7.921, 12.73], [3.201, 7.231, 18.137], [5.845, 1.644, 11.108], [5.682, 6.84, 11.143], [6.038, 6.603, 15.585], [6.554, 1.392, 17.264], [3.767, 5.478, 16.214], [3.131, 5.034, 13.757], [6.385, 0.67, 19.75], [4.279, 1.4, 16.278], [0.239, 9.304, 16.003], [0.758, 0.739, 14.589], [6.054, 8.544, 19.614], [1.713, 10.386, 10.871], [1.433, 4.734, 12.068], [5.662, 4.7, 12.946]]}, "structure_after_r2SCAN": {"cell_angstrom": [10.5, 10.5, 29.0], "elements": "Si O O O O O Si O O O O O Si Si O Si O O O Si O O O Si O Si Si Si O O Si Si O Si Si Si O O O Si Si O Si O O Si O O O O O Si O Si O O O O Si O Si O Si O O O O O O O O O O O O O O O Hf Hf O O O O O Hf Hf Hf Hf O O O O O O O Hf O Hf Hf O Hf O Hf Hf O O O O O Hf O O O O O O Hf O O O Hf O O Hf Hf O Hf O O Hf O Hf Hf O Hf O O O O O O Hf Hf Pm Pm O O Pm O O O O O Pm O Pm Pm O Pm O O Pm O", "tags": "11011111001111111000010010000111011000100000100000101010101000101110011111122212122121211121221121222221222111211212211212111112221221221112221111111111111111111111", "positions_angstrom": [[0.5, 0.804, 11.277], [7.58, 7.402, 13.13], [5.498, 1.942, 7.573], [7.677, 4.932, 11.257], [5.453, 0.417, 13.384], [1.436, 8.041, 12.08], [2.412, 6.731, 9.239], [3.836, 2.89, 12.147], [8.62, 5.064, 6.474], [3.021, 6.167, 7.78], [7.827, 1.324, 12.619], [3.289, 10.187, 14.579], [6.667, 8.125, 10.679], [6.544, 0.546, 12.14], [4.665, 3.235, 14.78], [6.06, 5.178, 11.347], [5.265, 8.455, 14.121], [2.45, 4.68, 5.571], [6.457, 4.384, 7.802], [3.416, 8.642, 6.035], [3.221, 0.674, 7.213], [8.455, 5.735, 8.902], [1.993, 8.897, 6.831], [6.089, 3.212, 6.751], [10.08, 5.834, 11.223], [8.752, 9.887, 7.096], [2.376, 6.126, 6.265], [6.188, 8.374, 7.586], [5.011, 3.895, 5.748], [3.767, 1.898, 9.699], [4.733, 2.596, 10.792], [4.386, 9.656, 13.517], [9.232, 0.253, 5.796], [8.699, 5.961, 10.458], [4.332, 3.9, 13.368], [0.744, 7.982, 7.357], [3.233, 3.182, 7.566], [9.786, 8.64, 7.268], [0.945, 7.415, 8.861], [7.53, 5.58, 7.59], [8.826, 3.444, 6.375], [0.48, 1.343, 7.414], [0.002, 1.269, 5.854], [3.533, 9.895, 5.004], [2.407, 5.504, 10.238], [3.462, 3.5, 5.967], [7.404, 2.807, 5.904], [4.726, 8.61, 6.968], [8.807, 0.345, 8.415], [3.287, 2.171, 5.06], [3.777, 9.335, 12.072], [3.953, 1.818, 8.115], [3.092, 8.073, 9.933], [2.821, 0.724, 5.607], [5.322, 4.068, 10.391], [9.991, 2.781, 5.447], [7.709, 8.774, 15.323], [9.069, 2.975, 7.917], [6.732, 7.79, 14.418], [6.768, 6.92, 7.168], [9.789, 1.638, 8.474], [0.836, 6.633, 6.427], [2.458, 8.91, 11.199], [7.237, 9.408, 6.922], [8.245, 7.575, 10.622], [10.341, 1.651, 10.004], [10.138, 10.275, 12.195], [3.229, 7.18, 5.354], [1.272, 0.677, 5.093], [0.808, 2.066, 12.321], [6.708, 9.508, 11.538], [6.199, 8.546, 9.19], [0.597, 7.126, 17.281], [10.126, 2.056, 17.726], [9.156, 1.516, 19.966], [10.601, 5.251, 23.502], [2.544, 5.256, 23.542], [8.112, 3.508, 21.734], [2.192, 8.439, 16.74], [1.396, 0.001, 23.122], [2.13, 1.706, 16.048], [10.638, 3.5, 21.545], [2.545, 8.75, 23.542], [1.744, 4.508, 16.424], [5.346, 5.262, 23.484], [10.37, 0.018, 19.13], [3.976, 8.755, 22.007], [9.395, 3.476, 19.213], [4.856, 7.117, 19.283], [3.599, 10.0, 17.337], [5.347, 1.762, 23.485], [1.635, 1.27, 19.118], [10.638, 7.002, 21.546], [5.387, 7.007, 21.525], [0.809, 4.171, 18.924], [9.271, 5.473, 19.903], [9.229, 5.258, 22.03], [3.816, 8.706, 19.969], [9.228, 1.758, 22.029], [1.396, 7.003, 23.124], [8.114, 7.01, 21.734], [6.637, 0.01, 23.117], [5.346, 8.76, 23.481], [7.654, 5.39, 16.272], [1.398, 3.502, 23.124], [2.858, 0.002, 21.724], [5.386, 3.506, 21.529], [4.54, 1.404, 19.6], [8.718, 4.09, 17.442], [3.917, 5.324, 19.857], [6.638, 3.509, 23.117], [9.101, 10.021, 17.674], [1.421, 9.196, 18.671], [7.786, 5.26, 23.546], [7.102, 2.861, 19.19], [2.86, 3.506, 21.727], [10.601, 8.759, 23.501], [0.749, 5.81, 15.368], [9.334, 6.52, 15.332], [2.548, 1.752, 23.542], [3.816, 3.221, 17.722], [6.638, 7.01, 23.114], [6.442, 5.761, 19.487], [8.265, 6.971, 17.571], [9.29, 8.4, 16.455], [8.459, 2.207, 16.453], [2.338, 7.026, 15.279], [3.977, 1.755, 22.01], [7.788, 1.762, 23.552], [8.11, 0.012, 21.735], [5.415, 3.882, 19.028], [7.786, 8.761, 23.548], [3.976, 5.257, 22.009], [3.147, -0.039, 19.187], [2.858, 7.005, 21.722], [9.228, 8.761, 22.028], [9.272, 8.738, 19.935], [5.922, 4.745, 17.244], [9.587, 1.694, 14.925], [5.385, 0.008, 21.528], [10.606, 1.752, 23.498], [10.636, -0.001, 21.543], [7.932, 7.145, 19.486], [1.783, 2.846, 17.647], [1.133, 6.345, 19.377], [8.946, 3.129, 13.249], [7.832, 3.694, 15.124], [0.213, 4.704, 13.796], [9.712, 8.064, 12.466], [3.528, 7.07, 17.714], [5.863, 1.494, 11.01], [5.799, 6.75, 11.003], [6.245, 6.489, 15.309], [6.739, 1.25, 16.955], [3.987, 5.299, 16.023], [3.12, 4.919, 13.617], [6.8, 0.553, 19.297], [4.509, 1.302, 15.992], [0.53, 9.204, 15.61], [1.036, 0.636, 14.412], [6.427, 8.456, 19.19], [1.769, 10.38, 10.768], [1.545, 4.485, 11.952], [5.652, 4.711, 12.842]]}, "notes_on_the_results": {"known_limit": "Where our DFT code holds a lanthanide's 4f shell in the core, it uses pslibrary's PAW files with an added f projector. That projector was set by agreement with VASP, so a repeat in VASP isn't wholly independent. "}, "run_times": ["melt and quench of 2 cells with the learned potential PET-MAD, 64 runs (164 atoms): 2,072 to 5,028 s each on 4 vCPUs (AMD EPYC, Intel Xeon).", "r²SCAN relaxation in our DFT code, 128 runs (164 atoms): 156 to 1,005 s each on 16 vCPUs (AMD EPYC, Intel Xeon).", "HSE06 single point in our DFT code, 4 runs (164 atoms): 430 to 716 s each on 16 vCPUs (AMD EPYC, Intel Xeon)."]}